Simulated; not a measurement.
{"material": "amorphous Zr₅₃Hf₃₂Si₁₅ oxynitride with 38% N", "nominal_atomic_percent": {"Hf": 11.94, "N": 23.82, "O": 38.87, "Si": 5.6, "Zr": 19.77}, "how_its_cells_were_made": "The learned potential PET-MAD-S 1.6 cooled 6 melts of about 101 atoms (starting temperature 4200 to 4500 K) at 91 to 99 K/ps, with its pressure corrected to DFT's, to 45% of their starting temperature, and then to 300 K in a few ps. VASP, in r²SCAN+rVV10 without spin, then relaxed each glass's atoms and volume at 0 K. Springs kept the hot anions from pairing. So fast a quench leaves more disorder than a real glass has, and the composition may really crystallise or unmix.", "cell": "Number 3 of 6. One cell's values scatter about the glass's.", "atoms_in_the_cell": {"Hf": 12, "N": 24, "O": 40, "Si": 6, "Zr": 20}, "structure": {"method": "A learned potential's quench, last relaxed in r²SCAN+rVV10 by our DFT code.", "cubic_cell_side_angstrom": 10.857, "positions_angstrom": {"Hf": [[10.13, 0.93, 3.61], [3.86, 2.27, 3.0], [9.67, 9.08, 8.73], [9.86, 0.63, 6.86], [1.39, 1.73, 8.51], [3.98, 1.83, 10.53], [1.67, 10.01, 6.26], [7.97, 6.18, 2.43], [9.03, 9.61, 1.07], [7.07, 1.96, 1.58], [10.14, 3.89, 2.12], [4.27, 7.89, 8.37]], "N": [[10.13, 2.34, 8.44], [1.23, 1.29, 6.49], [7.82, 0.3, 0.58], [9.4, 5.59, 0.94], [10.1, 4.27, 6.27], [8.21, 8.49, 10.41], [5.91, 1.49, 6.03], [5.32, 7.13, 6.47], [2.2, 2.73, 1.86], [5.93, 0.81, 3.04], [10.85, 7.99, 10.39], [1.92, 0.95, 10.49], [3.16, 6.17, 8.4], [3.22, 10.76, 4.95], [4.56, 3.73, 6.69], [6.78, 4.2, 5.3], [4.47, 4.29, 3.23], [0.16, 10.27, 4.82], [1.45, 3.74, 7.76], [8.67, 2.42, 2.76], [5.09, 2.76, 1.22], [0.68, 0.35, 2.14], [10.23, 5.44, 8.67], [8.81, 1.45, 5.37]], "O": [[6.29, 9.45, 5.23], [0.24, 7.82, 7.54], [8.53, 7.39, 8.0], [3.65, 0.45, 1.86], [4.57, 5.47, 0.82], [7.64, 2.77, 10.42], [6.15, 9.04, 8.25], [6.19, 7.04, 2.36], [4.97, 8.0, 10.32], [5.18, 3.39, 9.48], [2.79, 3.58, 10.25], [5.7, 9.49, 1.28], [7.16, 3.19, 7.83], [3.5, 9.25, 7.06], [3.42, 1.7, 8.31], [1.31, 5.7, 10.81], [9.04, 9.56, 6.52], [2.38, 5.08, 5.25], [3.01, 2.56, 4.8], [9.16, 7.87, 2.36], [5.25, 0.45, 10.03], [10.26, 10.49, 10.57], [7.14, 5.21, 9.56], [0.08, 6.93, 4.99], [4.23, 9.19, 3.13], [0.83, 5.18, 2.56], [2.52, 9.07, 1.17], [10.63, 2.44, 0.61], [8.68, 0.08, 8.57], [2.46, 8.52, 9.27], [3.99, 6.87, 4.19], [0.06, 2.87, 3.95], [8.74, 10.25, 3.29], [0.53, 10.38, 8.18], [0.66, 8.27, 2.89], [8.41, 7.28, 5.26], [2.63, 6.69, 2.0], [2.2, 8.45, 4.89], [9.11, 5.02, 3.57], [6.97, 4.46, 1.82]], "Si": [[1.19, 1.6, 1.06], [6.76, 3.66, 9.34], [10.57, 3.94, 7.93], [6.16, 3.14, 6.5], [5.35, 4.37, 1.77], [4.98, 10.45, 2.34]], "Zr": [[9.85, 6.4, 6.6], [4.5, 7.59, 1.45], [1.28, 3.36, 5.56], [7.07, 8.17, 6.65], [1.93, 6.59, 4.01], [1.48, 9.7, 10.51], [7.05, 0.39, 4.75], [8.65, 3.52, 4.86], [9.16, 1.38, 10.05], [2.04, 9.91, 3.11], [3.86, 1.41, 6.27], [1.27, 6.74, 9.03], [2.59, 4.68, 1.13], [8.73, 6.32, 9.91], [4.77, 5.21, 5.16], [3.47, 4.21, 8.39], [9.83, 8.59, 4.3], [0.29, 6.92, 1.3], [4.3, 8.64, 5.2], [6.38, 9.68, 10.18]]}}, "density": {"method": "The volume that VASP's r²SCAN+rVV10 gave after the learned potential's quench.", "known_error": "It was 4% from the measured density (root mean square) in 45 oxide glasses and dense films.", "g_per_cm3": 6.63}, "thermal_conductivity": {"method": "Calculated by the harmonic theory of Allen and Feldman, in r²SCAN+rVV10 without spin, by our plane-wave PAW DFT code. That relaxed the cell's atoms again at its volume, to 0.003 eV/Å, and found its force constants by perturbation theory, at 500 eV and Γ. They were interpolated to 4×4×4 wavevectors, with the long-ranged forces of the Born charges. A mode's diffusivity sums its couplings to the others by the heat flux, and we gave that sum's delta function a Gaussian's standard deviation of 1.2 meV, which is four spacings of the lower half of the modes. The modes have Bose–Einstein statistics, and the structure is frozen at every temperature. Anharmonicity, the long free paths of sound waves, any electrons' heat and a film's interfaces are left out.", "known_error": "It usually reads low, and it failed its check on films. For about 55 bulk oxide glasses at room temperature, it gave a median 0.8 of the measured value, and 0.65 to 1.1 for eight in ten. About a quarter of those were measured as diffusivities, which we multiplied by our own heat capacities. For 19 oxide and nitride films the median was 0.8 too, but that range was 0.5 to 1.6, and it predicted the changes between one laboratory's films no better than assuming none. In–Zn and In–Ga–Zn oxides read 0.45 to 0.75, and no oxide of Hf or Zr could be checked. Other temperatures are nearly unchecked, and the cold values can be much lower still, as Si₃N₄'s was at 100 K.", "cautions": ["Some of these results are doubtful; see the notes after them."], "at_300_k_w_per_m_k": 0.852, "along_x_y_and_z_at_300_k_w_per_m_k": [0.828, 0.878, 0.85], "by_temperature_w_per_m_k": {"100 K": 0.398, "150 K": 0.566, "200 K": 0.692, "250 K": 0.785, "300 K": 0.852, "400 K": 0.938, "500 K": 0.986, "600 K": 1.02}, "notes_on_the_results": {"cautions": ["In this cell, some interpolated modes away from Γ are imaginary, and are left out."]}}, "dielectric_response": {"method": "Perturbation theory in r²SCAN+rVV10 by our DFT code, on a shifted 2×2×2 mesh, with the ions' part from the harmonic modes at Γ. One soft mode can dominate that part in a cell.", "known_error": "These weren't themselves checked against measurements. In 356 oxide cells both constants were a median 2% above those of a method in VASP, whose static constant erred by about 25% against measured oxides. That one was 1.6 to 1.8 times too high for five of nine films with much La or Zr, and only 0.4 to 0.6 of the four highest measured constants, those of Nb₂O₅, SrTa₂O₆, LaLuO₃ and a bismuth borate.", "electronic_dielectric_constant": 5.47, "static_dielectric_constant": 21.6, "mean_born_charges_e": {"Hf": 4.87, "N": -3.18, "O": -2.59, "Si": 3.46, "Zr": 5.04}}, "run_times": ["r²SCAN+rVV10 relaxation, perturbation theory with a field and Allen–Feldman sums in our DFT code (102 atoms): 1,300 s on 16 vCPUs (AMD EPYC)."]}